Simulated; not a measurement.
{"material": "amorphous Zn₄₀In₂₈Hf₁₈Ge₁₄ oxide", "nominal_atomic_percent": {"Ge": 5.69, "Hf": 7.32, "In": 11.38, "O": 59.35, "Zn": 16.26}, "how_its_cells_were_made": "The learned potential PET-MAD-S 1.6 cooled 6 melts of about 100 atoms (starting temperature 3000 to 3700 K) at 65 to 81 K/ps, with its pressure corrected to DFT's, to 45% of their starting temperature, and then to 300 K in a few ps. VASP, in r²SCAN+rVV10 without spin, then relaxed each glass's atoms and volume at 0 K. Springs kept the hot anions from pairing. So fast a quench leaves more disorder than a real glass has, and the composition may really crystallise or unmix.", "cell": "Number 1 of 6. One cell's values scatter about the glass's.", "atoms_in_the_cell": {"Ge": 6, "Hf": 7, "In": 12, "O": 60, "Zn": 16}, "structure": {"method": "A learned potential's quench, last relaxed in r²SCAN+rVV10 by our DFT code.", "cubic_cell_side_angstrom": 10.695, "positions_angstrom": {"Ge": [[0.35, 8.85, 1.77], [8.01, 9.33, 0.31], [0.12, 0.73, 6.35], [9.22, 0.42, 3.69], [4.71, 8.18, 4.92], [1.85, 8.55, 7.41]], "Hf": [[7.79, 3.69, 3.57], [8.66, 6.04, 0.89], [3.23, 9.21, 10.05], [3.74, 0.24, 5.99], [2.19, 1.47, 0.75], [5.39, 5.19, 6.53], [7.93, 5.24, 8.65]], "In": [[2.73, 3.25, 6.35], [5.99, 8.46, 7.71], [0.82, 3.03, 3.87], [3.03, 4.49, 9.46], [0.68, 6.79, 9.63], [4.43, 2.49, 3.65], [5.68, 1.25, 0.98], [8.2, 1.26, 8.83], [3.25, 9.81, 2.59], [9.3, 2.32, 0.8], [8.11, 6.86, 5.34], [2.9, 6.65, 1.88]], "O": [[10.36, 1.35, 4.75], [7.65, 5.52, 2.54], [3.45, 2.48, 1.84], [6.23, 8.05, 3.93], [1.19, 10.05, 6.03], [3.97, 0.36, 0.14], [1.32, 8.36, 0.27], [7.34, 2.02, 10.65], [2.07, 5.61, 0.21], [1.62, 7.36, 6.14], [8.93, 3.33, 8.42], [7.07, 10.3, 1.39], [7.77, 2.58, 5.18], [4.72, 7.14, 6.33], [6.15, 3.09, 2.41], [6.45, 6.37, 7.96], [3.13, 9.78, 7.7], [2.52, 1.81, 4.72], [0.96, 5.06, 8.38], [4.7, 3.3, 10.01], [1.3, 4.46, 5.45], [3.38, 9.37, 4.61], [3.96, 6.84, 3.82], [9.02, 5.47, 6.78], [9.28, 6.51, 9.59], [6.49, 0.99, 7.78], [3.89, 8.41, 1.16], [9.74, 4.19, 3.67], [1.6, 8.18, 2.93], [7.2, 5.07, 10.49], [0.22, 8.7, 8.29], [4.18, 4.22, 4.99], [1.5, 10.54, 1.78], [5.33, 9.62, 6.05], [7.42, 7.73, 0.68], [9.37, 0.29, 7.18], [9.8, 4.35, 0.63], [8.03, 9.71, 9.3], [1.65, 5.17, 2.9], [6.56, 3.91, 7.53], [4.89, 5.88, 1.35], [0.67, 2.47, 1.82], [1.79, 0.02, 9.8], [2.52, 7.61, 8.81], [6.75, 5.27, 4.89], [8.67, 1.78, 2.7], [10.06, 7.09, 4.79], [3.69, 1.75, 7.48], [7.78, 8.38, 6.64], [5.12, 1.45, 5.29], [7.81, 10.52, 4.5], [10.15, 9.67, 3.28], [1.78, 2.81, 9.89], [4.95, 0.32, 2.82], [10.14, 7.17, 1.76], [10.06, 1.34, 9.86], [9.73, 9.61, 0.68], [0.91, 2.05, 7.21], [5.12, 8.6, 9.54], [3.74, 4.65, 7.56]], "Zn": [[0.7, 8.53, 4.68], [9.14, 9.04, 7.67], [0.97, 4.33, 1.19], [2.23, 1.3, 8.56], [6.5, 9.87, 3.23], [6.88, 0.9, 5.89], [8.43, 3.59, 6.55], [10.55, 5.97, 3.33], [0.29, 5.76, 6.57], [10.67, 10.15, 9.74], [2.7, 5.63, 4.65], [5.54, 7.38, 0.29], [5.86, 6.21, 3.08], [5.72, 4.19, 0.7], [0.11, 3.3, 8.82], [5.41, 2.47, 8.4]]}}, "density": {"method": "The volume that VASP's r²SCAN+rVV10 gave after the learned potential's quench.", "known_error": "It was 4% from the measured density (root mean square) in 45 oxide glasses and dense films.", "g_per_cm3": 6.88}, "thermal_conductivity": {"method": "Calculated by the harmonic theory of Allen and Feldman, in r²SCAN+rVV10 without spin, by our plane-wave PAW DFT code. That relaxed the cell's atoms again at its volume, to 0.003 eV/Å, and found its force constants by perturbation theory, at 500 eV and Γ. They were interpolated to 4×4×4 wavevectors, with the long-ranged forces of the Born charges. A mode's diffusivity sums its couplings to the others by the heat flux, and we gave that sum's delta function a Gaussian's standard deviation of 1 meV, which is four spacings of the lower half of the modes. The modes have Bose–Einstein statistics, and the structure is frozen at every temperature. Anharmonicity, the long free paths of sound waves, any electrons' heat and a film's interfaces are left out.", "known_error": "It usually reads low, and it failed its check on films. For about 55 bulk oxide glasses at room temperature, it gave a median 0.8 of the measured value, and 0.65 to 1.1 for eight in ten. About a quarter of those were measured as diffusivities, which we multiplied by our own heat capacities. For 19 oxide and nitride films the median was 0.8 too, but that range was 0.5 to 1.6, and it predicted the changes between one laboratory's films no better than assuming none. In–Zn and In–Ga–Zn oxides read 0.45 to 0.75, and no oxide of Hf or Zr could be checked. Other temperatures are nearly unchecked, and the cold values can be much lower still, as Si₃N₄'s was at 100 K.", "at_300_k_w_per_m_k": 0.79, "along_x_y_and_z_at_300_k_w_per_m_k": [0.82, 0.741, 0.809], "by_temperature_w_per_m_k": {"100 K": 0.438, "150 K": 0.578, "200 K": 0.675, "250 K": 0.743, "300 K": 0.79, "400 K": 0.847, "500 K": 0.879, "600 K": 0.897}}, "dielectric_response": {"method": "Perturbation theory in r²SCAN+rVV10 by our DFT code, on a shifted 2×2×2 mesh, with the ions' part from the harmonic modes at Γ. One soft mode can dominate that part in a cell.", "known_error": "These weren't themselves checked against measurements. In 356 oxide cells both constants were a median 2% above those of a method in VASP, whose static constant erred by about 25% against measured oxides. That one was 1.6 to 1.8 times too high for five of nine films with much La or Zr, and only 0.4 to 0.6 of the four highest measured constants, those of Nb₂O₅, SrTa₂O₆, LaLuO₃ and a bismuth borate.", "electronic_dielectric_constant": 4.2, "static_dielectric_constant": 16.8, "mean_born_charges_e": {"Ge": 3.64, "Hf": 4.9, "In": 3.31, "O": -2.18, "Zn": 2.19}}, "run_times": ["r²SCAN+rVV10 relaxation, perturbation theory with a field and Allen–Feldman sums in our DFT code (101 atoms): 802 s on 16 vCPUs (AMD EPYC)."]}